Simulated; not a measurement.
{"formula": "Ag7Au2In2Sn", "space_group": "Imm2", "property": "Mössbauer parameters", "of": {"nucleus": "197Au"}, "method": {"name": "r²SCAN", "program": "dft", "known_error": "Those of linear gold(I) were 11 to 38% too small, and those of square-planar gold(III) up to 1.9 mm/s off, most of all where the measured one is near zero."}, "notes": ["Spin–orbit coupling is left out, which can move the gradients at and beside Au, In and Sn. In our tests it moved some heavy elements' by next to nothing, and Bi's in Bi₂Se₃ by over half."], "structure": {"cell": {"a": 4.822, "b": 18.071, "c": 5.184}, "sites": [["Ag", "2a", 0, 0, 0], ["Ag", "4d", 0, 0.0807, 0.4977], ["Ag", "4d", 0, 0.3389, 0.1397], ["Ag", "4d", 0, 0.4173, 0.6609], ["Au", "4d", 0, 0.2465, 0.5806], ["In", "4d", 0, 0.1703, 0.0485], ["Sn", "2b", 0, 0.5, 0.1655]], "relaxed_in": "r²SCAN", "starting_structure": "a calculated one from the Alexandria database"}, "values": {"sites": {"Au": {"isomer_shift_mm_per_s": null, "quadrupole_splitting_mm_per_s": -1.38, "Vzz_1e21_V_per_m2": -12.1, "asymmetry": 0.69, "Vzz_axis": "at 38° to its shortest bond (to In)"}}}, "ground_state": {"method": "r²SCAN", "program": "dft", "energy_above_hull_meV_per_atom": 43, "magnetic_order": "none"}, "notes_on_the_results": {"notes": ["The parameters are for atoms at rest. Velocities are for the γ ray of 77.3 keV. The splitting has the sign of eQVzz, for the ground level's tabulated quadrupole moment Q of +547 mb (Stone, IAEA, INDC(NDS)-0833, 2021).", "At Au the isomer shift comes out as +2.41 mm/s.", "By Löwdin's projections in the DFT code, Au's d orbitals hold 9.73 electrons, and dxy + dx²−y² − (dxz + dyz)/2 − dz² is +0.01, with z along the axis of Vzz. These counts move charge from anions to cations, so they compare only between sites with like neighbours, and to about 0.03 electron. A positive imbalance makes Vzz more positive, but uneven p orbitals, which aren't counted, often outweigh it.", "The isomer shift is against a source in Pt, from the density at the nucleus by a straight line that is fitted to the measured shifts of 12 sites. It misses those by nearly a fifth of their range, so the shift isn't given as a value."]}, "run_times": {"this_property": ["r²SCAN single point with electric field gradients (12 atoms, 972 k-points): 4.3 min on 4 vCPUs (Intel Xeon).", "r²SCAN single point with electric field gradients on a coarser k-mesh as a check (12 atoms, 392 k-points): 41 s on 4 vCPUs (Intel Xeon).", "r²SCAN single point (12 atoms, 392 k-points): 60 s on 4 vCPUs (AMD EPYC).", "Together these used 24 vCPU-minutes."]}}